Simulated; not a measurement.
{"molecule": "AlMe2(iBu)", "what": "The cross section and rate for the ionisation of isobutyldimethylaluminium by electrons, with its polarisability, in the gas", "formula": "C6H15Al", "ligands": {"Me": "methyl", "iBu": "isobutyl"}, "about": "Each species is calculated as one molecule in vacuum, in its lowest form found. Molecules are chosen to fill series, and some have never been made.", "series": ["The ions of MMe2(iBu), in the gas", "The ions of Al(iBu)X2, in the gas", "The ions of AlMe2X, in the gas", "The ions of AlMeₙ(iBu), in the gas", "The ions of AlMe₃₋ₙ(iBu)ₙ, in the gas"], "method": {"structure": "The lowest form found of the neutral, a singlet, from starts that the learned potential OrbMol-v2 proposed. It was relaxed in ωB97X-D3(BJ), in PySCF.", "cross_section": "The binary-encounter-Bethe (BEB) model of Kim and Rudd (Phys. Rev. A 50, 3954), a formula with no fitted constant, on the binding and kinetic energies of Hartree–Fock orbitals from PySCF 2.15.1. Those are in def2-TZVP. The level with the largest share (98%) of the orbital that ωB97X-D3(BJ)'s ion lacks is moved to ωB97M-V's vertical ionisation energy, as is any that lies above that, and the others keep Hartree–Fock's energies, which are often too deep. The rates depend strongly on those levels, so they're rougher than the peak. It's the total over all the ions that a collision gives, but leaves out excitation followed by autoionisation. Orbitals of like energies are listed together. Atoms beyond Ne have that basis uncontracted, and SBKJC core potentials, after Huo and Kim (Chem. Phys. Lett. 319, 576). Ionisation from those cores is left out.", "on_G₀W₀'s_levels": "The same sum, on ωB97X-D3(BJ)'s orbitals in that basis, with their binding energies from PySCF's G₀W₀ (density-fitted, by analytic continuation), and with no level moved. Each estimates a band of the photoelectron spectrum, without spin–orbit coupling, though beyond about 20 eV a real band often breaks up into satellites. Levels that DFT puts deeper than 40 eV only keep DFT's energies, and are marked so. A level's make-up is Löwdin's, in the free atoms' orbitals.", "dipole_and_polarisability": "ωB97M-V without its VV10 term, in PySCF, with all electrons in x2c-TZVPPall and diffuse functions. The polarisability is the electronic part alone, from the dipole in small static fields."}, "checks_against_measurements": ["On 13 measured peak cross sections of main-group molecules (etchants, CO2 and halides of Si, Ga, Ge and Sn), BEB on Hartree–Fock's levels is off by a mean of 1.54 Å² (20.6%), and it misses the limits that were set beforehand (20% in values, 50% in their differences, and 85% of those with the right sign). Its mean signed error is -9.8%, and its largest is 3.71 Å². Its differences between related molecules are 38% off, and 10 of the 11 that are clearly not zero have the right sign. On those 13, BEB on G₀W₀'s levels is off by 22.7%, and misses the limits too. On 7 more (alcohols, oxides of nitrogen and C2H2), which are too few to judge, the two are off by 12.5% and 20.6%, or 16.1% and 19.5% with a rough value for SiMe4.", "The rates, and the cross sections away from the peak, aren't checked.", "On 240 measured photoelectron bands up to 20 eV, of 50 small closed-shell molecules with no metal (matched in order), G₀W₀ is off by a mean of 0.24 eV (1.6%) and at most 1.0 eV, which passes the limit of 3% that was set beforehand. On 58 measured first bands of closed shells, many with heavy atoms, G₀W₀ is off by a mean of 0.15 eV (1.3%) and at most 0.5 eV, which passes the limit of 3% that was set beforehand. Radicals' aren't checked.", "On 16 measured polarisabilities (of hydrides, halides, three metallocenes and OsO4), ωB97M-V is off by a mean of 0.31 Å³ (3.6%), which passes the limit of 6% that was set beforehand, as do its trends. It had no case like this one, so this counts as unchecked."], "vertical_ionisation_energy_eV": {"ωB97M-V": 9.12, "PBE0-D3(BJ)": 8.84, "r²SCAN-D4": 8.67, "B2GP-PLYP-D3(BJ)": 9.07, "CCSD(T)": 9.23}, "Hartree–Fock_orbitals_[binding_eV,kinetic_eV,electrons]": [[10.1, 30.5, 2, "moved to the ionisation energy"], [10.6, 27.6, 2], [12.3, 29.9, 2], [12.5, 33.4, 2], [13.1, 30.3, 2], [13.5, 24.1, 2], [14.2, 25.5, 6], [14.5, 24.9, 6], [15.5, 25.7, 2], [16.1, 25.0, 2], [17.0, 24.2, 2], [20.6, 32.4, 2], [24.6, 32.6, 6], [25.2, 34.5, 2], [29.2, 34.3, 2], [304.8, 435.9, 12]], "BEB_cross_section_Å²": {"10 eV": 0.148, "12 eV": 0.672, "15 eV": 2.39, "20 eV": 7.11, "30 eV": 13.7, "50 eV": 19.0, "70 eV": 19.9, "100 eV": 19.2, "200 eV": 14.9, "500 eV": 8.6, "1000 eV": 5.17}, "its_peak": {"eV": 71, "Å²": 19.9}, "BEB_rate_coefficient_for_Maxwellian_electrons_m³_per_s": {"kT = 2 eV": {"value": 4.3e-16, "with_the_methods'_highest_and_lowest_ionisation_energies": [4.2e-16, 5.1e-16]}, "kT = 3 eV": {"value": 3.6e-15, "with_the_methods'_highest_and_lowest_ionisation_energies": [3.6e-15, 4e-15]}, "kT = 5 eV": {"value": 2.5e-14, "with_the_methods'_highest_and_lowest_ionisation_energies": [2.5e-14, 2.6e-14]}, "kT = 10 eV": {"value": 1.4e-13, "with_the_methods'_highest_and_lowest_ionisation_energies": [1.4e-13, 1.4e-13]}}, "on_G₀W₀'s_levels": {"G₀W₀_levels_[binding_eV,kinetic_eV,electrons,make-up]": [[9.4, 31.3, 2, "77% C 2p"], [10.0, 28.4, 2, "77% C 2p"], [11.6, 30.2, 2, "53% C 2p, 45% H 1s"], [11.7, 34.4, 2, "74% C 2p, 23% H 1s"], [12.3, 32.0, 2, "72% C 2p, 24% H 1s"], [12.7, 24.2, 2, "64% C 2p, 21% H 1s"], [13.3, 26.1, 2, "60% C 2p, 35% H 1s"], [13.6, 25.7, 8, "59% C 2p, 37% H 1s"], [13.8, 24.4, 2, "60% C 2p, 36% H 1s"], [14.5, 26.0, 2, "69% C 2p, 23% H 1s"], [15.0, 25.4, 2, "67% C 2p, 28% H 1s"], [15.8, 24.8, 2, "68% C 2p, 25% H 1s"], [18.6, 33.0, 2, "36% C 2p, 32% H 1s"], [21.5, 34.3, 4, "50% C 2s, 34% H 1s"], [21.9, 31.7, 2, "51% C 2s, 36% H 1s"], [22.3, 35.2, 2, "48% C 2s, 34% H 1s"], [25.2, 35.0, 2, "64% C 2s, 21% H 1s"], [278.9, 435.5, 12, "99% C 1s", "DFT's"]], "BEB_cross_section_Å²": {"10 eV": 0.085, "12 eV": 0.746, "15 eV": 3.15, "20 eV": 8.46, "30 eV": 15.7, "50 eV": 21.1, "70 eV": 22.0, "100 eV": 21.0, "200 eV": 16.2, "500 eV": 9.29, "1000 eV": 5.57}, "its_peak": {"eV": 68, "Å²": 22.0}, "BEB_rate_coefficient_for_Maxwellian_electrons_m³_per_s": {"kT = 2 eV": 5.1e-16, "kT = 3 eV": 4.4e-15, "kT = 5 eV": 3e-14, "kT = 10 eV": 1.6e-13}, "agreement": "Its first level, at 9.44 eV, is 3% above ωB97M-V's vertical ionisation energy. Its peak is 10% above that on Hartree–Fock's levels, and its rate at kT = 3 eV is 20% above theirs."}, "in_ωB97M-V": {"dipole_moment_D": 0.18, "mean_polarisability_Å³": 15.4}, "atoms_in_ωB97X-D3(BJ)_Å": "Al 0.000 0.000 0.000; C 1.267 0.148 -1.485; H 1.368 1.197 -1.815; H 2.276 -0.226 -1.248; H 0.903 -0.413 -2.365; C -1.792 0.764 -0.179; H -1.840 1.735 0.349; H -2.566 0.126 0.283; H -2.083 0.953 -1.225; C 2.257 0.866 2.156; C 1.998 -0.641 2.042; C 2.401 -1.358 3.334; C 0.531 -0.907 1.657; H 2.058 1.388 1.201; H 1.606 1.315 2.926; H 3.302 1.086 2.429; H 2.641 -1.026 1.229; H 2.240 -2.445 3.251; H 1.795 -0.996 4.182; H 3.463 -1.190 3.582; H -0.131 -0.592 2.488; H 0.363 -1.997 1.553", "run_times": ["ωB97X-D3(BJ) relaxations of a neutral species, with its vibrations, and its single points in four functionals and with spin–orbit coupling, and its ions at that structure, its Hartree–Fock orbitals and its dipole in small fields, in PySCF (22 atoms): 608 s on 8 vCPUs (AMD EPYC).", "ωB97X-D3(BJ) single points of a neutral and its cation, with the neutral's Hartree–Fock orbitals and G0W0 levels, in PySCF (22 atoms): 115 s on 8 vCPUs (AMD EPYC)."]}